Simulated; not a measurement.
{"formula": "La2YAu2Zn2Si4", "space_group": "Immm", "property": "electric field gradients and quadrupole couplings", "method": {"name": "r²SCAN", "program": "dft", "known_error": "These runs use's own PAW data, which differ from the ground state's."}, "notes": ["The gradients are for atoms at rest. Vzz is the tensor's principal value of largest size. A coupling is the size of eQVzz/h, for the isotope's tabulated quadrupole moment Q (Stone, IAEA, INDC(NDS)-0833, 2021). A site's number counts its element's sites in the structure's order.", "Spin–orbit coupling is left out, which can move the gradients at and beside Au. In our tests it moved some heavy elements' by next to nothing, and Bi's in Bi₂Se₃ by over half."], "structure": {"cell": {"a": 4.236, "b": 4.299, "c": 24.69}, "sites": [["La", "4i", 0, 0, 0.1452], ["Y", "2b", 0, 0.5, 0.5], ["Au", "4j", 0.5, 0, 0.2506], ["Zn", "4i", 0, 0, 0.4067], ["Si", "4i", 0, 0, 0.3089], ["Si", "4j", 0.5, 0, 0.4529]], "relaxed_in": "r²SCAN", "starting_structure": "a calculated one from the Open Quantum Materials Database"}, "values": {"sites": {"La": {"Vzz_1e21_V_per_m2": -2.41, "asymmetry": 0.55, "isotope": "139La", "quadrupole_coupling_size_MHz": 12.0, "highest_NQR_line_MHz": 2.49}, "Y": {"Vzz_1e21_V_per_m2": -4.28, "asymmetry": 0.02}, "Au": {"Vzz_1e21_V_per_m2": -11.9, "asymmetry": 0.32, "Vzz_axis": "along c", "isotope": "197Au", "quadrupole_coupling_size_MHz": 157, "highest_NQR_line_MHz": 79.7}, "Zn": {"Vzz_1e21_V_per_m2": 1.49, "asymmetry": 0.56, "isotope": "67Zn", "quadrupole_coupling_size_MHz": 4.39, "highest_NQR_line_MHz": 1.25}, "Si1": {"Vzz_1e21_V_per_m2": 0.63, "asymmetry": 0.33}, "Si2": {"Vzz_1e21_V_per_m2": -0.36, "asymmetry": 0.19}}}, "ground_state": {"method": "r²SCAN", "program": "dft", "energy_above_hull_meV_per_atom": 79, "magnetic_order": "none"}, "notes_on_the_results": {"notes": ["By Löwdin's projections in the DFT code, Au's d orbitals hold 9.57 electrons, and dxy + dx²−y² − (dxz + dyz)/2 − dz² is +0.05, with z along the axis of Vzz. These counts move charge from anions to cations, so they compare only between sites with like neighbours, and to about 0.03 electron. A positive imbalance makes Vzz more positive, but uneven p orbitals, which aren't counted, often outweigh it.", "The gradient at Au is less sure than the known error says. Those of linear gold(I) were 11 to 38% too small, and those of square-planar gold(III) up to 1.9 mm/s off, most of all where the measured one is near zero.", "At La, Y, Zn, Si1 and Si2, a coarser mesh of k-points may change the gradient by up to a quarter, or by 0.04 × 10²¹ V/m² where it is small."]}, "run_times": {"this_property": ["r²SCAN single point with electric field gradients (11 atoms, 880 k-points): 50 s on 4 vCPUs (Intel Xeon).", "r²SCAN single point with electric field gradients on a coarser k-mesh as a check (11 atoms, 400 k-points): 66 s on 4 vCPUs (Intel Xeon).", "r²SCAN single point (11 atoms, 400 k-points): 39 s on 4 vCPUs (AMD EPYC).", "Together these used 10 vCPU-minutes."]}}